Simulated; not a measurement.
{"formula": "Cr3Si", "space_group": "Pm-3n", "property": "the elastic constants, and the bulk, shear and Young's moduli", "method": {"name": "small strains, starting from the crystal as relaxed in vdW-DF3-opt2", "program": "VASP 6.6.1", "run_in": "vdW-DF3-opt2", "as_run": ["VASP strained the relaxed crystal, in vdW-DF3-opt2."], "in_general": "The cell is strained slightly along each independent direction, its atoms are relaxed, and the elastic constants are read from the stresses, in the ground state's own method and magnetic order. The moduli are Hill's means for a dense polycrystal at 0 K. They say how a perfect crystal gives at first, and nothing of when it yields or breaks. Our DFT code, VASP or ABINIT gives the forces and stresses, and our own scripts fit the constants to them. Outside our DFT code they also relax the atoms, and they correct VASP's stress for its cutoff."}, "notes": ["VASP strained the relaxed crystal, in vdW-DF3-opt2."], "structure": {"cell": {"a": 4.487}, "sites": [["Cr", "6c", 0.25, 0, 0.5], ["Si", "2a", 0, 0, 0]], "relaxed_in": "vdW-DF3-opt2", "starting_structure": "a measured one from the Crystallography Open Database"}, "values": {"bulk_modulus_in_GPa": 257, "shear_modulus_in_GPa": 158, "Young's_modulus_in_GPa": 392}, "notes_on_the_results": {"notes": ["Elastic constants in GPa (atoms relaxed under strains of about 2%): C₁₁ = 497, C₁₂ = 136, C₄₄ = 144.", "A polycrystal, by Hill's mean: bulk modulus 257 GPa, shear modulus 158 GPa, Young's modulus 392 GPa, Poisson's ratio 0.25."]}, "run_times": {"this_calculation": ["The learned potential PET-OMat, finite-difference Hessian to precondition DFT's relaxation, 2 runs (8 atoms): 8 s each on 4 vCPUs (AMD EPYC).", "VASP, vdW-DF3-opt2 relaxation in a fixed cell for the elastic constants, 2 runs (8 atoms, 15×15×15 k-mesh, 3 steps): 13 min each on 16 vCPUs (Intel Xeon).", "Together these used 7.0 vCPU-hours."]}}